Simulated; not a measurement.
{"film": "amorphous InGaZnO₄ (cooled at 270 K/ps)", "defect": "one added H", "method": "Plane-wave PAW DFT in VASP 6.6.1, with the potentials In_d, Ga_d_GW, Zn, O and H, at 450 eV, in a periodic amorphous cell of about 72 metal atoms, made self-consistent at the one k-point (¼, ¼, ¼). Each run begins with a rough one in PBEsol, which in a charged cell gives a BRMIX warning, as it starts from neutral atoms. Every run is a single point at a structure that r²SCAN relaxed in our DFT code, in a cell that a learned potential had quenched. A defect's structure is a minimum from a search about one site. It needn't be the lowest there, nor its charge the stable one. The cell has one defect for about 100 O, and a uniform background cancels any charge. Its O are matched to the perfect film's by the least movement, which also names any vacant site, and a distance from the defect is from the nearest of that site and its H. r²SCAN and LAK are meta-GGAs, and HSE06 is a screened hybrid. A shift is a core electron's binding energy, as XPS sees it, less its element's mean in the perfect cell. An initial-state shift has no hole, and is that of the depth of r²SCAN's 1s level, for the metals too. A shift with the hole comes from the cost in total energy of taking an electron from one atom's O 1s, In 3d, Ga 2p or Zn 2p shell and out of the cell, while the valence electrons relax, without spin, and the atoms and the other core electrons are held. That cost less the 1s level's depth is set against its mean over eight O, or two atoms of that metal, drawn at random from the perfect cell, and the difference is added to the initial-state shift. A defect's cell is aligned with the perfect one on the levels of the half of the atoms that lie furthest from the defect. The atoms described are any hydroxyl's O, the nearest metal to any H on metal and, where electrons are trapped, the nearby metal or pair of metals whose spheres gain most s electrons in r²SCAN. Beside an H, those must also match the metals that hold the electrons in our DFT code. If that leaves no O or no metal, the most changed one is added, which is that within 4 Å whose 1s level the defect moves most, up or down. In, Ga and Zn count as bonded to O within 2.65, 2.35 and 2.5 Å, and to H within 2.45, 2.2 and 2.25, and H to O within 1.3.", "film's_making": "The film is modelled by 8 cubic, periodic and stoichiometric cells of 168 atoms, with no surface and no hydrogen of their own. A learned potential cooled each from a melt, at 270 K/ps from 1,900 to 700 K, at no pressure. r²SCAN relaxed the cells to zero pressure, though a cube keeps a shear stress of about 1 GPa, and aged them: it put a vacancy (neutral, and +2) or a proton at each O, or a hydride beside each metal atom, relaxed, undid that and relaxed again, and kept any form that was over 0.04 eV lower with no O–O or metal–metal bond. A wider search can still find lower ones. A sputtered or ALD film isn't made so, and its structure may differ.", "known_errors": "An initial-state shift can have the wrong sign beside a defect: in our first 450 or so defects, r²SCAN's hole added 0.4 to 1.0 eV at a hydroxyl, and took 0.3 to 1.0 eV from a metal with trapped electrons, 0.2 ± 0.1 from a hydride's metal and 0.1 ± 0.2 from an O beside a vacancy. Beside a charged defect that was alone, with no free carriers, the shifts would be roughly 0.2 eV higher for each positive charge and lower for each negative one, which can be 100% of them, and that isn't added. The few drawn atoms leave the zero of the shifts with a hole unsure by about 0.04 eV, or 8% of a shift of 0.5 eV. In five defects' cells, a cutoff of 600 eV or four k-points moved r²SCAN's shifts by at most 0.01 eV, or 2% of their mean size. Between gases, such shifts were within about 5% of those of PySCF with all electrons, though each metal had only two or three gases. No larger cell was tried, and no second code has repeated a film.", "lab_check": "Against hydroxyls' measured O 1s shifts in eight crystalline hydroxides and oxyhydroxides, r²SCAN's were 14% (0.16 eV) off on average, mostly too small, which passes our bar of 25%. LAK's and HSE06's were 12% off. In amorphous InGaZnO₄, ZnGa₂O₄ and ZnAl₂O₄, seven separations of O 1s from a metal's line, less the same in that metal's own oxide, were 92% (0.23 eV) off in r²SCAN, which misses that bar, though the sources themselves scatter by 0.1 to 0.3 eV. The shifts of metal–metal bonds in GaSe and InSe had the right sign and were 33% too small, but are too few for a test. No shift at a vacancy or a hydride was checked.", "series": "XPS shifts: added H atoms in amorphous InGaZnO₄ (cooled at 270 K/ps)", "cell": {"name": "cell 4, site 79, from a later search", "atoms_with_no_defect": "In24 Ga24 Zn24 O96", "side_Å": 12.87, "film's_density_g/cm³": 5.75}, "charge": "+1", "hydrogen_is": "a hydroxyl", "atoms_within_4_Å_of_the_defect_or_described_below,_by_their_numbers_in_this_cell,_xyz_in_Å": "H 168: 0.00 0.00 0.00; O 99: 0.19 -0.23 -0.93; O 108: 1.08 1.96 0.72; Ga 39: 0.38 1.33 -1.90; Zn 68: 1.89 -1.26 -1.12; O 107: -2.05 0.02 1.61; O 141: 0.56 -0.58 2.51; O 149: -1.17 2.22 -1.49; O 93: 1.33 -2.60 0.24; O 73: -1.75 -2.40 -0.41; Ga 26: -2.87 -1.21 0.53; Ga 33: 1.52 -2.11 2.11; In 23: -0.46 3.33 0.33; In 5: 2.10 0.99 2.46; Ga 36: -1.12 -0.13 3.28; Ga 38: -0.41 -3.52 0.23; Ga 42: 2.67 2.34 -0.21; O 76: 3.39 -0.15 -1.14; In 4: -1.11 -2.36 -2.48; O 121: 1.97 2.32 -1.93; O 113: 1.10 -1.91 -2.89; O 144: 3.07 -0.94 1.97; O 79: -3.76 -0.11 -0.64; O 119: 0.50 0.91 -3.70; In 13: -2.95 1.06 -2.21; O 122: -2.03 -0.70 -3.33", "atoms": [{"line": "O 1s of atom 99", "is": "a hydroxyl's O", "neighbours_(and_how_many_O_each_metal_has)": "Ga at 1.85 Å (4 O), Zn at 2.00 Å (4 O); H at 0.974 Å", "from_the_defect_Å": 0.97, "in_the_perfect_film": "Ga at 1.80 Å (4 O), Zn at 1.93 Å (4 O), In at 2.25 Å (6 O)", "moved_from_there_Å": 0.42, "initial-state_shift_in_r²SCAN_eV": 1.13, "of_which_the_change_from_the_perfect_film_eV": 1.57, "shift_with_the_hole_eV": {"r²SCAN": 2.08, "LAK": 2.23, "HSE06": 2.12}}, {"line": "Ga 2p of atom 39", "is": "the most changed metal within 4 Å", "neighbours": "O at 1.83, 1.85, 1.85 and 1.87 Å; nearest metal Ga at 3.02 Å", "from_the_defect_Å": 2.35, "in_the_perfect_film": "O at 1.80, 1.84, 1.87 and 1.91 Å; nearest metal Zn at 2.87 Å", "moved_from_there_Å": 0.24, "initial-state_shift_in_r²SCAN_eV": 0.44, "of_which_the_change_from_the_perfect_film_eV": 0.48, "shift_with_the_hole_eV": {"r²SCAN": 0.45, "LAK": 0.47, "HSE06": 0.44}}], "other_atoms_within_4_Å": {"columns": "the atom (and its neighbours), its distance from the defect in Å, its initial-state shift in r²SCAN, and the change in that from the perfect film, in eV", "rows": ["O 108 (In2Ga) 2.35 0.02 0.12", "Zn 68 (4 O) 2.54 0.49 0.08", "O 107 (InGa2) 2.61 0.11 -0.30", "O 141 (InGa2) 2.63 -0.46 -0.10", "O 149 (In3Ga) 2.92 0.43 0.23", "O 93 (InGa2Zn) 2.93 0.79 0.07", "O 73 (InGa2) 3.00 0.79 0.18", "Ga 26 (4 O) 3.16 0.12 -0.05", "Ga 33 (5 O) 3.35 0.02 0.06", "In 23 (5 O) 3.38 0.23 0.01", "In 5 (6 O) 3.38 -0.07 0.02", "Ga 36 (5 O, was 4 O) 3.47 -0.28 -0.11", "Ga 38 (5 O) 3.55 0.64 0.06", "Ga 42 (4 O, was 5 O) 3.56 -0.04 -0.10", "O 76 (GaZn2, was Ga2Zn2) 3.58 -0.02 -0.47", "In 4 (5 O, was 6 O) 3.60 0.81 0.31", "O 121 (InGa2Zn) 3.60 0.70 0.29", "O 113 (In2GaZn) 3.64 0.94 0.44", "O 144 (InGaZn2) 3.76 -0.54 -0.02", "O 79 (InGaZn2) 3.82 0.20 -0.01", "O 119 (In3Ga) 3.84 0.61 0.31", "In 13 (6 O) 3.84 0.04 0.17", "O 122 (In4, was In3) 3.96 0.27 0.39"]}, "initial-state_shifts_in_r²SCAN_of_the_cell's_95_O_other_than_a_hydroxyl's": {"mean_change_from_the_perfect_film_of_the_13_within_4_Å_eV": 0.09, "greatest_eV": {"here": 0.94, "at_the_same_sites_in_the_perfect_film": 0.72}, "number_over_+0.8_eV": {"here": 1, "at_the_same_sites_in_the_perfect_film": 0}}, "rough_addition_to_the_shifts_beside_the_defect_if_it_were_alone,_with_no_background_or_free_carriers,_as_a_point_charge_in_the_film's_calculated_static_permittivity_eV": 0.21, "mean_seconds_for_one_hole_on_16_vCPUs,_with_the_last_two_starting_from_r²SCAN's_orbitals": {"the start in PBEsol": 534, "r²SCAN": 715, "LAK": 696, "HSE06": 3752}, "run_times": ["r²SCAN ground state, with core levels and field gradients, in VASP, 2 runs (168 to 169 atoms): 773 to 791 s each on 16 vCPUs (AMD EPYC, Intel Xeon).", "single points with a core hole in r²SCAN, then LAK, then HSE06, in VASP, 2 runs (169 atoms): 3,955 to 7,443 s each on 16 vCPUs (AMD EPYC).", "LAK ground state, with core levels and field gradients, in VASP (169 atoms): 906 s on 16 vCPUs (AMD EPYC).", "HSE06 ground state, with core levels and field gradients, in VASP (169 atoms): 6,076 s on 16 vCPUs (AMD EPYC)."]}